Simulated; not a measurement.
{"material": "amorphous As₁₃Te₈₇", "nominal_atomic_percent": {"As": 13.0, "Te": 87.0}, "how_its_cells_were_made": "A learned potential (a NEP) cooled 6 melts of about 100 atoms (starting temperature 1200 K) at 0.7 to 2.1 K/ps, under 0.3 GPa, and another, PET-MAD, annealed them. VASP, in r²SCAN+rVV10 without spin, then relaxed each glass's atoms and volume at 0 K. The melts were cooled under a load, which was chosen to bring six trial glasses near their measured densities. So fast a quench leaves more disorder than a real glass has, and the composition may really crystallise or unmix.", "cells": 6, "density": {"method": "The volume that VASP's r²SCAN+rVV10 gave after the learned potential's quench.", "known_error": "It was about 4% under the measured density in 32 chalcogenide glasses and films.", "g_per_cm3": 5.67}, "thermal_conductivity": {"method": "Calculated by the harmonic theory of Allen and Feldman, in r²SCAN+rVV10 without spin, by our plane-wave PAW DFT code. That relaxed each cell's atoms again at its volume, to 0.003 eV/Å, and found its force constants by perturbation theory, at 300 eV and Γ. They were interpolated to 4×4×4 wavevectors, with the long-ranged forces of the Born charges. Those forces are left out in cells 1, 3, 4, 5 and 6, and the levels there are smeared by 0.05 eV. A mode's diffusivity sums its couplings to the others by the heat flux, and we gave that sum's delta function a Gaussian's standard deviation of 0.25 to 0.27 meV, which is four spacings of the lower half of the modes. The modes have Bose–Einstein statistics, and the structure is frozen at every temperature. Anharmonicity, the long free paths of sound waves, any electrons' heat and a film's interfaces are left out.", "known_error": "It usually reads low, and it failed its check on changes. For about 35 chalcogenide glasses and films at room temperature, it gave a median of about 0.75 of the measured value, and 0.6 to 1.15 for eight in ten. Most bulk selenides read about 0.7, as did Ge₂Sb₂Te₅, the best-measured film, while one laboratory's films and two Te-rich glasses mostly read high. It followed the changes among bulk Ge–Ga–Se glasses, but among like tellurides it did worse than assuming none. Other temperatures are unchecked, and many such glasses soften or crystallise below 600 K.", "numerical_tests": "In tests on about ten chalcogenide cells, another k-point moved the value at 300 K by up to 4%, and the recommended 500 eV by about 1% at most. Leaving out the Born charges' forces lowered it by 2 to 6%. VASP's force constants, with our own sum, gave 7% more in one cell. Twice the atoms moved GeSe₂'s by −1 ± 3%.", "cautions": ["Some of these results are doubtful; see the notes after them."], "at_300_k_w_per_m_k": 0.144, "its_standard_error_over_the_cells": 0.003, "by_cell_at_300_k_w_per_m_k": {"1": 0.155, "2": 0.137, "3": 0.142, "4": 0.142, "5": 0.14, "6": 0.145}, "thermal_diffusivity_at_300_k_mm2_per_s": 0.125, "by_temperature_w_per_m_k": {"100 K": 0.136, "150 K": 0.141, "200 K": 0.142, "250 K": 0.143, "300 K": 0.144, "400 K": 0.144, "500 K": 0.144, "600 K": 0.144}, "notes_on_the_results": {"cautions": ["In cells 1, 2 and 3, some interpolated modes away from Γ are imaginary, and are left out.", "Cell 3: Its response to a field was very uneven, or off by over 10% by the program's estimate, so it was run again without the field.", "Cell 6: Its response to a field was very uneven, or off by over 10% by the program's estimate, so it was run again without the field."]}}, "minimum_thermal_conductivity": {"method": "Cahill and Pohl's formula, for comparison, with the speeds of sound from Voigt's averages of VASP's r²SCAN+rVV10 elastic constants. For those a learned potential proposed how the ions follow a strain.", "known_error": "It reads high. For about 35 chalcogenides, the value at 300 K was a median 1.3 times the measured one, and 1.1 to 2.1 for eight in ten. Such cells' Young's moduli average about 14% under the measured ones, so the speeds are probably a little low.", "longitudinal_and_transverse_speeds_km_per_s": [2.14, 1.14], "at_300_k_w_per_m_k": 0.23, "at_high_temperature_w_per_m_k": 0.23}, "thermodynamics": {"method": "Our harmonic sums over the same r²SCAN+rVV10 modes of our DFT code, at constant volume.", "known_error": "They weren't checked against measurements. They leave out anharmonicity, expansion, the glass transition and the configurational entropy.", "heat_capacity_j_per_g_k": {"100 K": 0.174, "150 K": 0.19, "200 K": 0.197, "250 K": 0.2, "300 K": 0.202, "400 K": 0.204, "500 K": 0.205, "600 K": 0.205}, "vibrational_entropy_at_300_k_j_per_k_and_mole_of_atoms": 50.8, "zero_point_energy_mev_per_atom": 17.1}, "vibrations": {"method": "Our sums over the same harmonic r²SCAN+rVV10 modes and Allen–Feldman diffusivities of our DFT code, with the cells pooled. A participation ratio is 1 where all atoms share a mode's energy equally.", "known_error": "They weren't checked against measurements. In four cells of various glasses, VASP's wavenumbers agreed within about 5 cm⁻¹ (root mean square). So small a cell describes the lowest band poorly, and overstates a localised mode's participation ratio.", "columns": ["per cent of the modes", "their mean diffusivity in mm²/s", "per cent of the conductivity at 300 K", "their mean participation ratio at Γ", "per cent of the infrared intensity at Γ, by the Born charges of cell 2"], "by_wavenumber_per_cm": {"0 to 20": [4.3, 0.448, 15.8, 0.46, 2.8], "20 to 40": [14.0, 0.252, 28.7, 0.51, 6.2], "40 to 60": [16.8, 0.177, 24.2, 0.48, 12.0], "60 to 80": [16.1, 0.126, 16.4, 0.43, 15.7], "80 to 100": [11.3, 0.083, 7.5, 0.32, 12.4], "100 to 120": [6.7, 0.046, 2.5, 0.17, 14.6], "120 to 140": [6.9, 0.036, 1.9, 0.16, 13.5], "140 to 160": [8.6, 0.03, 2.0, 0.15, 10.2], "160 to 180": [7.2, 0.014, 0.8, 0.09, 6.8], "180 to 200": [4.4, 0.005, 0.2, 0.05, 2.7], "200 to 220": [3.0, 0.004, 0.1, 0.05, 2.7], "220 to 240": [0.4, 0.0, 0.0, 0.03, 0.4], "240 to 260": [0.1, 0.0, 0.0, 0.02, 0.0], "260 to 280": [0.1, 0.0, 0.0, 0.03, 0.0]}}, "notes_on_the_results": {"remarks": ["1 of the 6 melts showed Bragg peaks at first, and ended amorphous only when cooled again, faster."]}, "run_times": ["r²SCAN+rVV10 relaxation, perturbation theory and Allen–Feldman sums in our DFT code, 5 runs (97 to 104 atoms): 3,004 to 4,089 s each on 16 vCPUs (AMD EPYC).", "r²SCAN+rVV10 relaxation, perturbation theory with a field and Allen–Feldman sums in our DFT code, 3 runs (97 to 104 atoms): 2,886 to 6,158 s each on 16 vCPUs (AMD EPYC)."]}